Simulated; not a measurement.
{"series": "on hydroxylated wurtzite ZnO(0001), with 5.6 bridging OH per nm²: GaEt₃ loses one Et after another, the first as it arrives from the gas", "what_changes": "the number of ligands already lost", "about": "These values are gathered from the members' own records, and the series may have further members that aren't given here. A pair of members is compared in the methods that have both. The methods disagree on it if two put it in opposite orders, each by more than any stated margin, and it's otherwise too close to tell if one is within that margin. Signs are counted likewise. A percentage is null where the mean size is within the margin. Agreement between methods doesn't show that they're right.", "quantities": [{"quantity": "the barrier from the lowest earlier minimum on the surface to the saddle, in eV", "methods_and_checks": ["Plane-wave PAW DFT on slabs in the DFT code, with no zero-point terms. A learned potential proposed the structures, r²SCAN+rVV10 converged them, and any other method is a single point on those. This sort of step missed our check against measurements. Against 4 measured apparent activation energies, of silanes with silica's OH and of water with Al–CH₃, with zero-point terms added, r²SCAN+rVV10 was off by 0.27 eV on average (31% of their mean size), and too low in 2. On the same structures the error was 0.26 eV (30%) in HSE06-D3(BJ), 0.28 eV (33%) in rev-vdW-DF2, 0.48 eV (56%) in RPBE. Of 5 differences over 0.3 eV between those cases, r²SCAN+rVV10 had the right sign in 3, and was off by 0.45 eV (55%) on average. One reference was measured in supercritical CO₂, and one is our slope through two measured rates. No barrier of a metal precursor, or on a nitride, was checked. As a rough test of energies, one molecule's ligand exchanges in r²SCAN+rVV10 released this share of a whole cycle's measured heat, which includes the film's condensation: 72% for Al₂O₃. RPBE has no dispersion term, so can put a state that dispersion binds, as it does a large adsorbed molecule, far too high. The methods' agreement is therefore also counted without it."], "members": [{"member": "0", "note": "Its own record lists a doubt. Its barrier is out of a deeper well, in which a ligand has passed to the surface. ", "r²SCAN+rVV10": 0.99, "HSE06-D3(BJ)": 1.07, "rev-vdW-DF2": 0.96, "RPBE": 1.05}, {"member": "1", "note": "Its own record lists a doubt. Its step draws two distant sites together, and its energies may be far lower at a closer pair.", "r²SCAN+rVV10": 1.32, "HSE06-D3(BJ)": 1.37, "rev-vdW-DF2": 1.25, "RPBE": 1.05, "ωB97M-V": 1.56}], "agreement": {"margin": 0.03, "all methods but RPBE": {"on_each_member's_sign": {"agree": 2, "disagree": 0}, "on_each_pair's_order": {"agree": 1, "disagree": 0}}, "all methods": {"on_each_member's_sign": {"agree": 2, "disagree": 0}, "on_each_pair's_order": {"agree": 0, "disagree": 0, "too_close_to_tell": 1}}, "HSE06-D3(BJ) against r²SCAN+rVV10": {"on_each_member's_sign": {"agree": 2, "disagree": 0}, "on_each_pair's_order": {"agree": 1, "disagree": 0}, "mean_difference": 0.065, "mean_absolute_difference_as_percent_of_the_mean_size": 5.6, "mean_absolute_difference_in_changes_between_members_as_percent_of_their_mean_size": 9.1}, "rev-vdW-DF2 against r²SCAN+rVV10": {"on_each_member's_sign": {"agree": 2, "disagree": 0}, "on_each_pair's_order": {"agree": 1, "disagree": 0}, "mean_difference": -0.05, "mean_absolute_difference_as_percent_of_the_mean_size": 4.3, "mean_absolute_difference_in_changes_between_members_as_percent_of_their_mean_size": 12.1}, "RPBE against r²SCAN+rVV10": {"on_each_member's_sign": {"agree": 2, "disagree": 0}, "on_each_pair's_order": {"agree": 0, "disagree": 0, "too_close_to_tell": 1}, "mean_difference": -0.105, "mean_absolute_difference_as_percent_of_the_mean_size": 14.3, "mean_absolute_difference_in_changes_between_members_as_percent_of_their_mean_size": 100.0}}}, {"quantity": "the largest rise on the whole way from the reactants to the products, any desorption included, in eV", "methods_and_checks": ["Plane-wave PAW DFT on slabs in the DFT code, with no zero-point terms. A learned potential proposed the structures, r²SCAN+rVV10 converged them, and any other method is a single point on those. This sort of step missed our check against measurements. Against 4 measured apparent activation energies, of silanes with silica's OH and of water with Al–CH₃, with zero-point terms added, r²SCAN+rVV10 was off by 0.27 eV on average (31% of their mean size), and too low in 2. On the same structures the error was 0.26 eV (30%) in HSE06-D3(BJ), 0.28 eV (33%) in rev-vdW-DF2, 0.48 eV (56%) in RPBE. Of 5 differences over 0.3 eV between those cases, r²SCAN+rVV10 had the right sign in 3, and was off by 0.45 eV (55%) on average. One reference was measured in supercritical CO₂, and one is our slope through two measured rates. No barrier of a metal precursor, or on a nitride, was checked. As a rough test of energies, one molecule's ligand exchanges in r²SCAN+rVV10 released this share of a whole cycle's measured heat, which includes the film's condensation: 72% for Al₂O₃. RPBE has no dispersion term, so can put a state that dispersion binds, as it does a large adsorbed molecule, far too high. The methods' agreement is therefore also counted without it."], "members": [{"member": "0", "note": "Its own record lists a doubt. Its barrier is out of a deeper well, in which a ligand has passed to the surface. ", "r²SCAN+rVV10": 0.99, "HSE06-D3(BJ)": 1.07, "rev-vdW-DF2": 0.96, "RPBE": 1.05}, {"member": "1", "note": "Its own record lists a doubt. Its step draws two distant sites together, and its energies may be far lower at a closer pair.", "r²SCAN+rVV10": 1.32, "HSE06-D3(BJ)": 1.37, "rev-vdW-DF2": 1.25, "RPBE": 1.05, "ωB97M-V": 1.56}], "agreement": {"margin": 0.03, "all methods but RPBE": {"on_each_member's_sign": {"agree": 2, "disagree": 0}, "on_each_pair's_order": {"agree": 1, "disagree": 0}}, "all methods": {"on_each_member's_sign": {"agree": 2, "disagree": 0}, "on_each_pair's_order": {"agree": 0, "disagree": 0, "too_close_to_tell": 1}}, "HSE06-D3(BJ) against r²SCAN+rVV10": {"on_each_member's_sign": {"agree": 2, "disagree": 0}, "on_each_pair's_order": {"agree": 1, "disagree": 0}, "mean_difference": 0.065, "mean_absolute_difference_as_percent_of_the_mean_size": 5.6, "mean_absolute_difference_in_changes_between_members_as_percent_of_their_mean_size": 9.1}, "rev-vdW-DF2 against r²SCAN+rVV10": {"on_each_member's_sign": {"agree": 2, "disagree": 0}, "on_each_pair's_order": {"agree": 1, "disagree": 0}, "mean_difference": -0.05, "mean_absolute_difference_as_percent_of_the_mean_size": 4.3, "mean_absolute_difference_in_changes_between_members_as_percent_of_their_mean_size": 12.1}, "RPBE against r²SCAN+rVV10": {"on_each_member's_sign": {"agree": 2, "disagree": 0}, "on_each_pair's_order": {"agree": 0, "disagree": 0, "too_close_to_tell": 1}, "mean_difference": -0.105, "mean_absolute_difference_as_percent_of_the_mean_size": 14.3, "mean_absolute_difference_in_changes_between_members_as_percent_of_their_mean_size": 100.0}}}, {"quantity": "the reaction energy, in eV", "methods_and_checks": ["Plane-wave PAW DFT on slabs in the DFT code, with no zero-point terms. A learned potential proposed the structures, r²SCAN+rVV10 converged them, and any other method is a single point on those. This sort of step missed our check against measurements. Against 4 measured apparent activation energies, of silanes with silica's OH and of water with Al–CH₃, with zero-point terms added, r²SCAN+rVV10 was off by 0.27 eV on average (31% of their mean size), and too low in 2. On the same structures the error was 0.26 eV (30%) in HSE06-D3(BJ), 0.28 eV (33%) in rev-vdW-DF2, 0.48 eV (56%) in RPBE. Of 5 differences over 0.3 eV between those cases, r²SCAN+rVV10 had the right sign in 3, and was off by 0.45 eV (55%) on average. One reference was measured in supercritical CO₂, and one is our slope through two measured rates. No barrier of a metal precursor, or on a nitride, was checked. As a rough test of energies, one molecule's ligand exchanges in r²SCAN+rVV10 released this share of a whole cycle's measured heat, which includes the film's condensation: 72% for Al₂O₃. RPBE has no dispersion term, so can put a state that dispersion binds, as it does a large adsorbed molecule, far too high. The methods' agreement is therefore also counted without it."], "members": [{"member": "0", "note": "Its own record lists a doubt. In RPBE another of its products lies lower. Its barrier is out of a deeper well, in which a ligand has passed to the surface. ", "r²SCAN+rVV10": -2.44, "HSE06-D3(BJ)": -2.45, "rev-vdW-DF2": -2.16, "RPBE": -1.28}, {"member": "1", "note": "Its own record lists a doubt. Its step draws two distant sites together, and its energies may be far lower at a closer pair.", "r²SCAN+rVV10": 0.57, "HSE06-D3(BJ)": 0.66, "rev-vdW-DF2": 0.45, "RPBE": -0.34, "ωB97M-V": 0.66}], "agreement": {"margin": 0.03, "all methods but RPBE": {"on_each_member's_sign": {"agree": 2, "disagree": 0}, "on_each_pair's_order": {"agree": 1, "disagree": 0}}, "all methods": {"on_each_member's_sign": {"agree": 1, "disagree": 1}, "on_each_pair's_order": {"agree": 1, "disagree": 0}}, "HSE06-D3(BJ) against r²SCAN+rVV10": {"on_each_member's_sign": {"agree": 2, "disagree": 0}, "on_each_pair's_order": {"agree": 1, "disagree": 0}, "mean_difference": 0.04, "mean_absolute_difference_as_percent_of_the_mean_size": 3.3, "mean_absolute_difference_in_changes_between_members_as_percent_of_their_mean_size": 3.3}, "rev-vdW-DF2 against r²SCAN+rVV10": {"on_each_member's_sign": {"agree": 2, "disagree": 0}, "on_each_pair's_order": {"agree": 1, "disagree": 0}, "mean_difference": 0.08, "mean_absolute_difference_as_percent_of_the_mean_size": 13.3, "mean_absolute_difference_in_changes_between_members_as_percent_of_their_mean_size": 13.3}, "RPBE against r²SCAN+rVV10": {"on_each_member's_sign": {"agree": 1, "disagree": 1}, "on_each_pair's_order": {"agree": 1, "disagree": 0}, "mean_difference": 0.125, "mean_absolute_difference_as_percent_of_the_mean_size": 68.8, "mean_absolute_difference_in_changes_between_members_as_percent_of_their_mean_size": 68.8}}}]}